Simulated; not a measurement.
{"formula": "BaSrGdNbO6", "space_group": "P-1", "property": "orbital make-up of the electronic states", "method": {"name": "r²SCAN, with Löwdin's projections of the states", "program": "our DFT code", "known_error": "In our tests on 61 crystals, our DFT code and VASP agreed within 0.05 eV on a centre and 1 point on a share nine times in ten, but another choice of orbitals often changes a share by 10 to 60% of itself, and typically moves a centre by 0.1 eV, or by 0.3 for an early metal's d and 0.7 for a metal's p."}, "notes": ["Our DFT code projects the states on free atoms' orbitals, made orthogonal by Löwdin's method, and our own script averages over energy, so counts and shares are approximate.", "A shell's centre is the mean energy of the middle 80% of its filled states, over all its element's atoms, and its marks are the means around their 10% and 90% points. Its count includes its share of the bonds, so a formally empty shell has one too.", "What a shell has below the lowest energy that is counted, as in the 2s bands of N, O and F, is left out, so its count can be short.", "r²SCAN puts Gd's filled 4f states about 3 eV too high, and its empty ones too low.", "Energies are from the valence-band top, and states are counted down to −12 eV, or −17 for Ba 5p. A shell may have gaps between its marks, so its centre is a mean and needn't be a level. Weight in a distant band can pull a mark far out, and the centre too.", "The shares of the highest filled and the lowest empty state are means over any states that are degenerate with them. Those within 0.3 eV can differ, since a flatter band nearby can outweigh that state.", "The rest of the states lies in shells that aren't named, such as most elements' outer s, or in no orbital, as between the atoms. Most metals' empty p shells aren't projected on, so their neighbours' counts and shares take in part of that weight.", "The empty d shells of Ba and Sr are projected on for the shares, and not for the counts.", "The d shells of Ba, Sr and Gd are wide enough to take in part of the neighbours' states, so their weight in the filled states can be too high.", "These states are calculated without spin–orbit coupling, which would split Ba 5p and Gd 4f.", "The remaining notes are on the crystal's structure and ground state.", "In a wide-gap oxide of Ti, V, Nb, Ta, Mo or W, the gap in r²SCAN is typically 0 to 15% below the measured edge of absorption, by our tests.", "r²SCAN can choose the wrong magnetic order, or give one to a crystal that really has none."], "caution": "The crystal's structure or ground state is in some doubt; see the notes after the results.", "structure": {"cell": {"a": 5.949, "b": 5.956, "c": 8.407, "alpha": 89.69, "beta": 89.77, "gamma": 89.71}, "sites": [["Ba", "2i", 0.0047, 0.516, 0.2502], ["Sr", "2i", 0.4972, 0.0245, 0.2492], ["Gd", "1a", 0, 0, 0], ["Gd", "1h", 0.5, 0.5, 0.5], ["Nb", "1b", 0, 0, 0.5], ["Nb", "1e", 0.5, 0.5, 0], ["O", "2i", 0.0729, 0.9865, 0.7327], ["O", "2i", 0.2066, 0.2605, 0.4759], ["O", "2i", 0.2366, 0.2965, 0.0197], ["O", "2i", 0.2619, 0.7967, 0.454], ["O", "2i", 0.3033, 0.7685, 0.0444], ["O", "2i", 0.4454, 0.5409, 0.7671]], "relaxed_in": "r²SCAN", "starting_structure": "a calculated one from the Alexandria database"}, "values": {"filled_shells": {"Ba 5p": {"electrons_per_atom": 5.9, "centre_eV": -10.47, "lower_mark_eV": -10.6, "upper_mark_eV": -9.3}, "Gd 5d": {"electrons_per_atom": 1.3, "centre_eV": -2.35, "lower_mark_eV": -4.4, "upper_mark_eV": -0.9}, "Gd 4f": {"electrons_per_atom": 7.1, "centre_eV": -1.79, "lower_mark_eV": -2.3, "upper_mark_eV": -0.9}, "Nb 4d": {"electrons_per_atom": 2.5, "centre_eV": -3.25, "lower_mark_eV": -3.8, "upper_mark_eV": -2.4}, "O 2p": {"electrons_per_atom": 5.0, "centre_eV": -1.69, "lower_mark_eV": -3.5, "upper_mark_eV": -0.4}}, "shares_within_0.3_eV_of_the_valence_band_top_percent": {"O 2p": 87, "Gd 4f": 8, "Ba 5d": 1, "Sr 4d": 1, "Gd 5d": 1, "the rest": 2}, "shares_within_0.3_eV_of_the_conduction_band_bottom_percent": {"Nb 4d": 61, "Gd 5d": 22, "O 2p": 9, "Ba 5d": 4, "Sr 4d": 3, "the rest": 3}, "shares_of_the_highest_filled_state_percent": {"O 2p": 82, "Gd 4f": 14, "Sr 4d": 1, "the rest": 3}, "shares_of_the_lowest_empty_state_percent": {"Nb 4d": 59, "Gd 5d": 26, "O 2p": 6, "Ba 5d": 5, "Sr 4d": 2, "the rest": 2}, "other_spins_edge_below_the_valence_band_top_eV": 0.21, "other_spins_edge_above_the_conduction_band_bottom_eV": 0.16, "top_and_bottom_have_opposite_spins": false}, "ground_state": {"method": "r²SCAN", "program": "our DFT code", "energy_above_hull_meV_per_atom": 13, "magnetic_order": "ferromagnetic", "kind_of_order_is_decided_in_this_method": false}, "notes_on_the_results": {"notes": ["The highest energy at which Ba 5p holds most of the states is −10.29 eV, and the next band begins 6.20 eV above that.", "The remaining notes are on the crystal's structure and ground state.", "The magnetic order is undecided, since the lowest states are too close to rank with confidence.", "The gap depends on the order: in r²SCAN and on the same k-points, another state, with opposed spins and no net moment, has a gap that is 0.09 eV wider."]}, "run_times": {"this_property": ["Our DFT code, r²SCAN single point with density of states, 2 runs (20 atoms, 75 k-points, 700-point k-mesh for the density of states, spin-polarised): 3.9 to 5.0 min each on 16 vCPUs (Intel Xeon).", "Of these, the runs added for the analysis of the shells (methods run: r²SCAN) used 62 vCPU-minutes.", "Of these, the runs added for the analysis of the band edges (methods run: r²SCAN) used 80 vCPU-minutes.", "A calculation may also rest on runs that weren't added for it."]}}